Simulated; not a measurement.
{"formula": "Mg2CuAl3", "space_group": "P6_3/mmc", "property": "plasma frequency and Fermi velocity", "method": {"name": "r²SCAN", "program": "The DFT code and BoltzTraP2 26.3.1", "known_error": "In our tests on 28 metals, its plasma frequencies missed the measured ones by 13% in the median and were mostly too high, most of all in the magnets Fe and FeSn, at 1.7 and 2.6 times the measured."}, "notes": ["BoltzTraP2 interpolated the bands from 1368 irreducible k-points. The sums over the Fermi surface are at 300 K, without spin–orbit coupling. The plasma frequency is Drude's, unscreened. All electrons are taken to have one mean free path λ, which isn't calculated. Correlations that make electrons heavier are left out."], "structure": {"cell": {"a": 5.337, "c": 8.186}, "sites": [["Mg", "4f", "1/3", "2/3", 0.0634], ["Cu", "2a", 0, 0, 0], ["Al", "6h", 0.8326, 0.6652, 0.25]], "relaxed_in": "r²SCAN", "starting_structure": "a calculated one from the Alexandria database"}, "values": {"plasma_frequency_eV": 5.84, "rms_fermi_velocity_1e5_m_per_s": 8.06, "resistivity_times_mean_free_path_1e-16_ohm_m2": 12.7, "lowest_plasma_frequency_eV": 4.31, "highest_plasma_frequency_eV": 6.48, "resistivity_times_mean_free_path_along_best_axis_1e-16_ohm_m2": 10.8, "resistivity_times_mean_free_path_along_worst_axis_1e-16_ohm_m2": 19.9}, "ground_state": {"method": "r²SCAN", "program": "dft", "energy_above_hull_meV_per_atom": 15, "magnetic_order": "none"}, "notes_on_the_results": {"notes": ["The plasma frequency is 6.48 eV in the ab plane and 4.31 along c, with a root mean square of 5.84. On their own k-mesh, these sums have 0.34 states per eV and atom at the Fermi level.", "The resistivity times λ is 10.8 × 10⁻¹⁶ Ω m² in the ab plane and 19.9 along c, with a harmonic mean of 12.7."]}, "run_times": {"this_property": ["r²SCAN single point with band energies (12 atoms, 320 k-points, bands at 48 k-points): 13 s on 4 vCPUs (AMD EPYC).", "r²SCAN single point with band energies, 8 runs (12 atoms, 320 k-points): from 7 s (bands at 95 k-points) to 23 s (bands at 1,368 k-points) on 16 vCPUs (AMD EPYC), summing to 1.7 min.", "BoltzTraP2, band interpolation and Boltzmann transport, 5 runs (12 atoms, 7 bands): from 11 s (48 irreducible k-points) to 30 s (1,368 irreducible k-points) on 4 vCPUs (Intel Xeon), summing to 85 s.", "Together these used 34 vCPU-minutes."]}}